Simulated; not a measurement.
{"formula": "ZrB12", "space_group": "Fm-3m", "property": "surface energy and work function", "of": {"face": "(1 1 0)", "terminations": ["5 B, with 5 B at 0.86 Å beneath it as cut", "ZrB2, with 5 B at 0.88 Å beneath it as cut"]}, "method": {"name": "r²SCAN on a slab", "program": "dft", "known_error": "In our r²SCAN tests, work functions were 0.2 eV too low on average and up to 0.7 (37 faces of 16 crystals), and five elements' mean surface energies within 21% of measurement; compounds' are untested."}, "notes": ["The surface stress is rough: in our test on one face of a metal, it went from 0.8 to 1.9 N/m with the mesh and the thickness.", "The slab's two sides differ, so its energy and stress are their means, and any pair of numbers is in the order of the terminations.", "The slab is bare and stoichiometric. A learned potential (PET-OMat) chose its cut and starting positions, from which r²SCAN relaxed it, with its middle held. A reconstruction may have been missed, and no other thickness was tried."], "caution": "Some of these results are doubtful; see the notes after them.", "structure": {"cell": {"a": 7.393}, "sites": [["Zr", "4a", 0, 0, 0], ["B", "48i", 0.5, 0.1696, 0.1696]], "relaxed_in": "r²SCAN", "starting_structure": "a measured one from the Crystallography Open Database", "slab": {"atoms": 52, "thickness_A": 10.5, "surface_cell": {"a": 5.23, "b": 7.39, "gamma": 90.0}}}, "values": {"mean_surface_energy_J_per_m2": 2.87, "work_function_eV": [5.15, 4.2], "mean_tensile_surface_stress_averaged_over_directions_N_per_m": 1.6, "outer_atoms_move_out_from_slab_middle_A": [{"B": {"least": -0.31, "greatest": -0.04}}, {"Zr": -0.32, "B": {"least": -0.42, "greatest": -0.31}}]}, "ground_state": {"method": "r²SCAN", "program": "dft", "energy_above_hull_meV_per_atom": 17, "magnetic_order": "none"}, "notes_on_the_results": {"notes": ["Relaxing forms new B–B bonds of 1.71 Å in place of severed ones.", "The cut breaks 36.2 Zr–B (2.75 Å) and 23.3 B–B (1.68 to 1.77 Å) bonds per nm², for the two new faces together.", "Another cut of this face, which the learned potential puts about as low or lower, wasn't calculated to the end or failed a check."]}, "run_times": {"this_property": ["The learned potential PET-OMat, screening and relaxations of candidate slabs, 3 runs (at most 112 atoms): from 1.9 min (1 face) to 3.5 min (7 faces) on 16 vCPUs, summing to 7.4 min.", "r²SCAN relaxation in a fixed cell, 4 runs (cell with vacuum): from 31 s (39 atoms, 49 k-points, 5 steps) to 17 min (104 atoms, 21 k-points, 13 steps) on 16 vCPUs (AMD EPYC), summing to 21 min.", "r²SCAN single point, 6 runs: from 21 s (39 atoms, 121 k-points, cell with vacuum) to 61 s (104 atoms, 44 k-points, cell with vacuum) on 16 vCPUs (AMD EPYC), summing to 3.8 min.", "r²SCAN single point, 2 runs (13 atoms): 25 s (1,936 k-points) and 1.9 min (2,200 k-points) on 4 vCPUs (AMD EPYC).", "Together these used 8.7 vCPU-hours.", "These runs were for 4 cuts of its faces together."]}}